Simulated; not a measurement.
{"fragment": "Co(CO)3(NO)", "formula": "CoC3NO4", "covered_by": "N*, 6 in the cell, or 5.4 a nm²", "face": "CoSi₂(111)", "about": "Part of a network of reactions for the thermal atomic layer deposition of CoSi2 on itself. The slab was cut from the crystal at rev-vdW-DF2's lattice (a = 5.349 Å), and is 10.7 Å thick, with its lowest 50% of atoms held and Si outermost. In rev-vdW-DF2 it had the lowest surface energy of 18 endings of 9 low-index faces that aren't polar, each in its smallest cell, at chemical potentials midway between those of the film's equilibria with its two neighbouring solids. In rev-vdW-DF2's tests of this slab with Cl, CO and an adatom, a finer k-mesh than the energies' moved an energy of adsorption by up to 0.02 eV (1.6%), a wider cell (where the site was the same) by 0.01 eV (1.2%), and more held layers by 0.09 eV (7.5%), where the percentages are of those energies' mean size.", "method": "Plane-wave PAW DFT in our DFT code. rev-vdW-DF2 made the structures and vibrations, from starts that learned potentials proposed, and r²SCAN+rVV10, optB88-vdW and RPBE are single points on those structures. optB88-vdW is close kin to rev-vdW-DF2, so their agreement shows little. RPBE has no dispersion, so it binds large fragments too weakly, to the slab and to each other. A star marks what is adsorbed. Energies are electronic, with no zero-point energy unless they say so. PET-MAD ran with D3 dispersion. The slab is Co36Si72, with its lowest 54 atoms held, in a cell of 1.12 nm² by 30 Å, with a dipole correction. Its k-mesh is 2×2 shifted for structures and 3×3 shifted for energies, which are extrapolated from a Gaussian smearing of 0.2 eV. Each energy had a search for lower electronic states. rev-vdW-DF2's also tested for a magnet, and the other methods have spin only where it found one. In a bond or a structure the slab's atoms are marked (s) and the layer's (l), and z is from the slab's highest atom under the layer alone. Atoms count as bonded within 1.22 times the sum of their covalent radii plus 0.1 Å, and hollows of different stacking aren't told apart. Wavenumbers are with the slab held still, so by the reduced mass the stretch of a bond to one of its atoms is too low, by up to about half where that atom is much the lighter. The layer is held still too, so the stretch of a heavy atom's bond to one of its light atoms can be several times too low. The layer's copies are spectators, and whatever the equation names is added to them. Every structure has that same count, which stay whole on the slab but are arranged anew, and its energy is taken against the layer alone, as its own search arranged it, which needn't be the lowest way. What is added can squeeze the spectators into the rest of a small cell, which can cost more than on a wide face at this coverage. Only a metal atom that is added, bare or in a complex, may bond to spectators, and not if one of its ligands is their like. Any other bond to one counts as another species, and so as another step. Whether such a layer would form, or last at a process's temperature, isn't tested here.", "the_layer_alone_in_rev-vdW-DF2": {"copies_by_their_bonds": {"N to 1 Co and 2 Si": 4, "N to 2 Co and 2 Si": 1, "N to 1 Co and 3 Si": 1}, "copies_under_a_slab_atom": 1, "it_rebuilds_the_face": "It moves atoms of the slab by up to about 1.5 Å."}, "known_errors": ["Against 9 binding energies of H, O and small molecules on Ru, Rh and Ir, derived from measurements, the mean absolute error was 0.33 eV (29% of the mean size) in rev-vdW-DF2, 0.49 (43%) in r²SCAN+rVV10, 0.33 (29%) in optB88-vdW and 0.29 (25%) in RPBE. In rev-vdW-DF2, all of them were too strong. RPBE's error is mostly that of NH₃ and two alkanes, which it binds too weakly or not at all. In rev-vdW-DF2, 7 differences between them of over 0.2 eV (0.61 on average) were 25% off, and 100% had the right sign. So rev-vdW-DF2 missed our pass mark (0.2 eV and 25%, with differences under 50% off and 85% right in sign). Trends between faces are barely tested. No measured case had a halogen, a precursor or a large ligand, or was on Mo or a compound.", "In all 26 whole reactions that were checked against tabulated enthalpies (of metal halides, carbonyls and RuO₄), all four methods put the way from the gaseous precursor to the film too far uphill, by a mean 1.6 to 1.9 eV a molecule (47% to 57% of the mean size). Their spread doesn't show this error, and how it's shared among the steps is unknown.", "That check is of clean faces. Among spectators only two values were checked, water's binding among O on Ru and CO's barrier to burning among O on Rh (with 0.44 of a layer, against the measured 0.5), and the mean absolute error was 0.18 eV (20% of the mean size) in rev-vdW-DF2, 0.33 (37%) in r²SCAN+rVV10, 0.18 (21%) in optB88-vdW and 0.27 (30%) in RPBE. These are too few for a pass.", "A lower arrangement may exist. A fragment that is no step's reactant has seldom had such a start.", "Of 161 random states and tops on covered faces, a search twice as long from another seed found one lower by over 0.1 eV for 29 (18%), by 1.12 eV at most, and only a higher one for 25. It found one for 1 of the 2 that had none.", "In 14 random cases with no spin in the narrower cells, VASP's r²SCAN+rVV10 gave the saddles' heights over their two ends within 0.008 eV of this program's on average (1.0% of their mean size), and 0.04 eV at worst."], "search": "The learned potential PET-MAD relaxed 112 starts, and then 64 changes to the lowest. The starts brought the free molecule down onto the layer or into a hole in it, or took its poses from the clean face, so a lower form may lie behind a barrier. Some were set aside, as one of the slab's atoms left its site (6 starts). Another learned potential relaxed the lowest again. DFT relaxed 3 of the proposed structures.", "reaction": "Co(CO)3(NO)(g) → Co(CO)3(NO)*", "its_energy_eV": {"covered": {"rev-vdW-DF2": -1.64, "r²SCAN+rVV10": -2.03, "optB88-vdW": -1.97, "RPBE": -0.17, "range": "1.86 eV, 128% of their mean size (0.39 eV without RPBE)", "signs": "agree"}, "clean": {"rev-vdW-DF2": -0.39, "r²SCAN+rVV10": -0.46, "optB88-vdW": -0.52, "RPBE": 0.21}}, "rise_from_the_clean_face_eV": {"rev-vdW-DF2": -1.24, "r²SCAN+rVV10": -1.57, "optB88-vdW": -1.45, "RPBE": -0.38, "range": "1.19 eV, 103% of their mean size (0.33 eV without RPBE)", "signs": "agree"}, "entrance": "PET-MAD pressed the molecule through the layer onto the slab and lifted it off in several ways, and DFT relaxed only the highest point of the lowest one or two, with the height of its centre held and springs that keep its bonds from stretching far, which can raise it. A point whose layer then moved by over 0.8 Å is passed over, so the easiest way in may be lower. It lay 3.8 Å from the slab, and at -0.26 eV against the free molecule in rev-vdW-DF2. So no clear barrier over the gas was seen, but the potential may hide one further in. The layer moved by up to 0.3 Å in that relaxation, so a point further in may lie higher.", "in_rev-vdW-DF2": {"bonded": "Co to 1 Si; N to 1 Si; O to 1 Si", "bonded_on_the_clean_face": "no bond to the slab", "bonds_to_the_slab_Å": {"Co1–Si(s)": [2.38], "N8–Si(s)": [1.74], "O9–Si(s)": [1.69]}, "own_bonds_Å": {"Co1–C2": 1.79, "C2–O3": 1.14, "Co1–C4": 1.77, "C4–O5": 1.15, "Co1–C6": 1.85, "C6–O7": 1.15, "Co1–N8": 1.95, "N8–O9": 1.49}, "bader_charge_e": -1.7, "bader_charges_e": {"Co1": 0.6, "C2": 1.03, "O3": -1.08, "C4": 0.94, "O5": -1.11, "C6": 0.99, "O7": -1.09, "N8": -1.0, "O9": -0.97}, "work_function_eV": {"the_layer_alone": 5.1, "with_it": 5.18}, "to_the_nearest_spectators_Å": ["N8–N(l) 2.61", "O9–N(l) 2.80", "O9–N(l) 2.98"], "structure_Å": "Co1 0.00 0.00 1.23; C2 0.90 0.74 2.60; O3 1.42 1.29 3.46; C4 0.51 -1.66 1.56; O5 0.75 -2.72 1.95; C6 -1.68 -0.44 1.84; O7 -2.61 -0.81 2.42; N8 -0.55 1.85 0.93; O9 -1.90 2.05 1.51; Si(s) 1.94 0.05 -0.15; Si(s) 0.04 3.28 0.13; Si(s) -2.79 2.89 0.35; N(l) -1.50 4.14 0.09; N(l) -2.78 1.95 -1.14; N(l) -4.28 3.61 0.63"}, "notes": ["Co(CO)3(NO)* is bound differently on the clean face (no bond to the slab), so the two faces' values are of unlike states."], "doubts": ["Some of these results are doubtful; see the notes after them."], "notes_on_the_results": {"doubts": ["Co(CO)3(NO)*, with the layer, moves an atom of the slab by about 1.84 Å, so it doesn't simply lie on the face as that was cut.", "The layer itself may not last. In rev-vdW-DF2 a structure of it in which one of the slab's atoms left its site lay 0.71 eV lower, and was set aside."]}, "run_times": ["a search for a fragment's layers with the learned potential PET-MAD (126 atoms): 3,873 s on 16 vCPUs (AMD EPYC).", "anneals by molecular dynamics, and relaxations with a learned potential, and not DFT (114 atoms): 159 s on one shared H100.", "relaxations with a learned potential, and not DFT, 2 runs (114 to 123 atoms): 1 to 2 s each on one shared H100.", "rev-vdW-DF2 relaxation of a slab in our DFT code, 8 runs (114 to 123 atoms): 102 to 1,416 s each on 16 vCPUs (AMD EPYC, Intel Xeon).", "rev-vdW-DF2 single point on a slab in our DFT code, with a search for lower electronic states, 8 runs (114 to 123 atoms): 26 to 992 s each on 16 vCPUs (AMD EPYC, Intel Xeon).", "a search for a fragment's poses with the learned potential PET-MAD (117 atoms): 1,436 s on 16 vCPUs (AMD EPYC).", "a search for a fragment's poses among spectators with the learned potential PET-MAD (123 atoms): 3,718 s on 16 vCPUs (Intel Xeon).", "r²SCAN+rVV10 single point on a slab in our DFT code, with a search for lower electronic states, 4 runs (114 to 123 atoms): 282 to 643 s each on 16 vCPUs (AMD EPYC, Intel Xeon).", "optB88-vdW single point on a slab in our DFT code, with a search for lower electronic states, 4 runs (114 to 123 atoms): 74 to 300 s each on 16 vCPUs (AMD EPYC, Intel Xeon).", "RPBE single point on a slab in our DFT code, with a search for lower electronic states, 4 runs (114 to 123 atoms): 49 to 259 s each on 16 vCPUs (AMD EPYC, Intel Xeon).", "rev-vdW-DF2 force constants of an adsorbate by finite differences in our DFT code, 2 runs (123 atoms): 798 to 2,267 s each on 16 vCPUs (Intel Xeon).", "rev-vdW-DF2 relaxation with a molecule's height held in our DFT code, with the learned potential PET-MAD choosing the steps, 2 runs (123 atoms): 210 to 367 s each on 16 vCPUs (AMD EPYC)."]}